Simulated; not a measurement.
{"formula": "CaMgNiH4", "space_group": "P2_13", "property": "dielectric response", "method": {"name": "r²SCAN perturbation theory, at 0 K", "program": "dft"}, "notes": ["The indices and the reflectance, at normal incidence, hold well below the gap and above the vibrations, and the polarisability is by Clausius and Mossotti's relation.", "Tensors have x along a and y in the plane of a and b, and a Born tensor is that of the atom at its site's listed position, with a row for each direction of the field. An element's sites are numbered in the structure's order.", "The listed frequencies are harmonic, at Γ and transverse, with each degenerate set given once. Stability away from Γ wasn't calculated.", "The static permittivity is for a cell that keeps its shape, so it leaves out any part from a piezoelectric strain.", "The remaining notes are on the crystal's structure and ground state.", "The gap in r²SCAN is typically 20 to 30% too narrow, by our tests."], "values": {"static_permittivity": 23.4, "electronic_permittivity": 6.48, "ionic_permittivity": 17.0, "refractive_index": 2.55, "principal_refractive_indices": [2.546, 2.546, 2.546], "birefringence": 0.0, "reflectance_below_the_gap": 0.19, "electronic_polarisability_Å3_per_formula_unit": 11.6, "static_permittivity_tensor": [[23.4, 0, 0], [0, 23.4, 0], [0, 0, 23.4]], "electronic_permittivity_tensor": [[6.48, 0, 0], [0, 6.48, 0], [0, 0, 6.48]], "born_charges_e": [{"site": "Ca", "mean": 2.32, "tensor": [[2.32, -0.03, -0.07], [-0.07, 2.32, -0.03], [-0.03, -0.07, 2.32]]}, {"site": "Mg", "mean": 1.82, "tensor": [[1.82, -0.3, -0.13], [-0.13, 1.82, -0.3], [-0.3, -0.13, 1.82]]}, {"site": "Ni", "mean": -1.87, "tensor": [[-1.87, 0.02, 0.1], [0.1, -1.87, 0.02], [0.02, 0.1, -1.87]]}, {"site": "H1", "mean": -0.68, "tensor": [[-0.68, -0.22, -0.18], [-0.18, -0.68, -0.22], [-0.22, -0.18, -0.68]]}, {"site": "H2", "mean": -0.53, "tensor": [[-0.42, 0.02, 0.16], [0.02, -0.48, -0.01], [0.21, 0, -0.69]]}], "infrared_active_frequencies_cm-1": [74, 142, 166, 178, 203, 234, 291, 326, 489, 499, 563, 691, 722, 769, 860, 870, 1558, 1619, 1624, 1652], "permittivity_that_each_adds": [11.4, 0.02, 0.05, 2.87, 0.03, 0.52, 0.86, 0.08, 0.01, 0.03, 0.37, 0.3, 0.04, 0.0, 0.02, 0.17, 0.17, 0.01, 0.01, 0.01], "other_optical_frequencies_cm-1": [51, 126, 147, 168, 178, 299, 510, 587, 707, 821, 873, 1559, 1609, 1670], "highest_polar_longitudinal_frequency_cm-1": 1653}, "structure": {"cell": {"a": 6.697}, "sites": [["Ca", "4a", 0.3212, 0.3212, 0.3212], ["Mg", "4a", 0.6643, 0.6643, 0.6643], ["Ni", "4a", 0.0461, 0.0461, 0.0461], ["H", "4a", 0.9103, 0.9103, 0.9103], ["H", "12b", 0.0483, 0.561, 0.2407]], "relaxed_in": "r²SCAN", "starting_structure": "a calculated one from the Materials Project"}, "ground_state": {"method": "r²SCAN", "program": "dft", "energy_above_hull_meV_per_atom": 0, "magnetic_order": "none"}, "notes_on_the_results": {"notes": ["Of the 17.0 that the ions add to the mean permittivity, 11.4 comes from the vibration at 74 cm⁻¹ (kinetic energy 70% Ca and 18% Ni) and 2.87 from that at 178 cm⁻¹ (72% Ca and 22% Ni). The polar vibrations' mean frequency, weighted by what each adds and taken over inverse squares, is 88 cm⁻¹.", "The lowest optical vibration's kinetic energy is 80% Ca and 17% Mg, and the highest one's 100% H."], "on_the_method": {"known_error": "In our tests against measurements, in r²SCAN, electronic permittivities over 5, in transition metals' compounds, were typically 16% too high (12 crystals), and static ones from 20 to 40 were 16% off (20, mostly measured at room temperature)."}}, "run_times": {"this_property": ["r²SCAN DFPT Γ-point phonons, permittivity and Born charges with their ground state (28 atoms, 54 k-points, further k-points of its own for the field's response): 55 s on 16 vCPUs (AMD EPYC).", "r²SCAN DFPT Γ-point phonons with their ground state (28 atoms, 250 k-points): 2.4 min on 16 vCPUs (AMD EPYC).", "Together these used 54 vCPU-minutes."]}}